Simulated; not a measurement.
{"formula": "CdH2Cl2", "space_group": "C2/m", "property": "Bader charges", "method": {"name": "r²SCAN+rVV10, with Bader's analysis of the density", "program": "our DFT code", "known_error": "In our tests on over 100 crystals, our DFT code's and VASP's mean charges of an element differed by 0.01 e in the median, and by about 0.3 e at most, in perchlorates, where our DFT code's match a calculation with all the electrons."}, "notes": ["A Bader charge is not an oxidation state: in a salt it's usually smaller, and in an alloy it also counts how the atoms share the space.", "Our own script averages the atoms' charges, and gives any maximum of the density on a bond between two like atoms of a non-metal or metalloid to those atoms.", "The remaining notes are on the crystal's structure and ground state.", "The gap in r²SCAN+rVV10 is typically 20 to 30% too narrow, by our tests."], "values": {"mean_charges_e": {"Cd": 1.21, "H": 0.0, "Cl": -0.61}, "mean_basin_volumes_Å3": {"Cd": 15.7, "H": 9.8, "Cl": 30.1}}, "structure": {"cell": {"a": 6.625, "b": 3.827, "c": 8.081, "beta": 90.6}, "sites": [["Cd", "2a", 0, 0, 0], ["H", "4i", 0.0556, 0, 0.5068], ["Cl", "4i", 0.331, 0, 0.8217]], "relaxed_in": "r²SCAN+rVV10", "starting_structure": "a calculated one from the Alexandria database"}, "ground_state": {"method": "r²SCAN+rVV10", "program": "our DFT code", "energy_above_hull_meV_per_atom": 11, "magnetic_order": "none"}, "notes_on_the_results": {"notes": ["The basins leave out 7% of the cell, where the density is under 0.001 electrons per bohr³."]}, "run_times": {"this_property": ["Our DFT code, r²SCAN+rVV10 single point with Bader charges (5 atoms, 360 k-points): 9 s on 4 vCPUs (Intel Xeon)."]}}